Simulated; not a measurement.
{"formula": "NiCoAsO6", "space_group": "P-31c", "property": "surface energy and work function", "of": {"face": "(0 0 0 1)", "terminations": ["3 O, with CoAs at 0.99 Å beneath it as cut", "Ni, with 3 O at 1.13 Å beneath it as cut"]}, "method": {"name": "r²SCAN on a slab", "program": "dft", "known_error": "In our r²SCAN tests on four faces of Fe and Ni, work functions were 0.25 to 1.0 eV too low, and Fe's mean surface energy matched measurement; other magnets' are untested."}, "notes": ["The slab was started in the crystal's magnetic order, and no other was tried at the face.", "The surface stress is rough: in our test on one face of a metal, it went from 0.8 to 1.9 N/m with the mesh and the thickness.", "The moments are sizes, for each element's outermost atoms, however deep those lie. Each is within a sphere whose radius is about 0.4 of its atom's shortest bond, so a change in that bond at the face changes the value by that alone.", "The cut breaks 15.2 Ni–O (2.02 Å) bonds per nm², for the two new faces together.", "The slab's two sides differ, so its energy and stress are their means, and any pair of numbers is in the order of the terminations.", "In r²SCAN+U (U = 2.4 eV on Ni and 2.3 eV on Co) the crystal is a metal. Here it's relaxed and cut without the U, which our slabs keep only for closed shells, or for magnets with a clear gap. The slab's d or f electrons may still have settled in other orbitals than the crystal's, which isn't checked directly.", "The slab's atoms weren't shaken in DFT, so any distortion that orders the orbitals at the face may have been missed. In our tests with a U on six faces whose ions have a choice of orbitals, shaking lowered two surface energies, by 12 and 23%.", "The slab is bare and stoichiometric. A learned potential (PET-OMat) chose its cut and starting positions, from which r²SCAN relaxed it, with its middle held. A reconstruction may have been missed, and no other thickness was tried.", "The remaining notes are on the crystal's structure and ground state.", "Without a U, r²SCAN can turn an insulating oxide or halide with moments into a metal.", "r²SCAN can give a metal moments that are too large, or that the real one lacks, and can choose the wrong order."], "caution": "The crystal's structure or ground state is in some doubt; see the notes after the results.", "values": {"mean_surface_energy_J_per_m2": 1.07, "work_function_eV": [8.37, 4.94], "mean_tensile_surface_stress_averaged_over_directions_N_per_m": -1.6, "outer_atoms_move_out_from_slab_middle_A": [{"O": 0.01}, {"Ni": -0.51}], "moment_within_spheres_of_topmost_atoms_μB": [{"Co": 1.06, "Ni": 1.82}, {"Co": 0.61, "Ni": 1.5}], "their_moment_within_spheres_in_the_crystal_μB": [{"Co": 0.76, "Ni": 1.79}, {"Co": 0.76, "Ni": 1.79}]}, "structure": {"cell": {"a": 4.768, "c": 8.459}, "sites": [["Ni", "2b", 0, 0, 0], ["Co", "2c", "1/3", "2/3", 0.25], ["As", "2d", "2/3", "1/3", 0.25], ["O", "12i", 0.0031, 0.3538, 0.6333]], "relaxed_in": "r²SCAN", "starting_structure": "a calculated one from the Alexandria database", "slab": {"atoms": 36, "thickness_A": 16.9, "surface_cell": {"a": 4.77, "b": 4.77, "gamma": 120.0}}}, "ground_state": {"method": "r²SCAN", "program": "dft", "energy_above_hull_meV_per_atom": 60, "magnetic_order": "ferromagnetic"}, "notes_on_the_results": {"notes": ["Another cut of this face gives 0.95 J/m².", "The remaining notes are on the crystal's structure and ground state.", "The Ni and Co ions lie on a symmetry axis and, by a rough count from the net moment, may have their d level partly filled. Uniform strains that split it led to no clearly lower state, but no run started from a Jahn–Teller distortion that alternates from ion to ion. So r²SCAN could have missed a gap that needs such a distortion, or an order of the orbitals or charges."]}, "run_times": {"this_property": ["The learned potential PET-OMat, first guess at the structure, which DFT may not use (18 atoms): 10 s on 4 vCPUs (AMD EPYC).", "The learned potential PET-OMat, screening and relaxations of candidate slabs, 4 runs: from 49 s (at most 96 atoms, 1 face) to 6.6 min (at most 96 atoms, 10 faces) on 16 vCPUs (AMD EPYC), summing to 12 min.", "r²SCAN relaxation in a fixed cell, 5 runs (spin-polarised, cell with vacuum): from 99 s (36 atoms, 64 k-points, 5 steps) to 11 min (90 atoms, 20 k-points, 8 steps) on 16 vCPUs, summing to 22 min.", "r²SCAN single point, 9 runs (spin-polarised): from 38 s (18 atoms, 1,152 k-points) to 9.0 min (72 atoms, 84 k-points, cell with vacuum) on 16 vCPUs (Intel Xeon), summing to 37 min.", "Together these used 19 vCPU-hours.", "These runs were for 5 cuts of its faces together."]}}